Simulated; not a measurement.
{"title": "N in place of Si, by its depth in H-covered 4H-SiC(0001)", "sort": "surface segregation", "process": "epitaxy on 4H-SiC from the vapour, or its doping, pretreatment or contamination", "equation": "N (deep) + Si (shallow) → N (shallow) + Si (deep)", "surface": "H-covered 4H-SiC(0001): the face that ends in Si. Each dangling bond bears H.", "series": [{"series": "surface segregation, as the dopant changes (its sublattice: Si sites; crystal: 4H-SiC; face: (0001); cover: H)", "what_changes": "the dopant", "here": "N"}, {"series": "surface segregation, as its sublattice changes (dopant: N; crystal: 4H-SiC; face: (0001); cover: H)", "what_changes": "its sublattice", "here": "Si sites"}, {"series": "surface segregation, as the face changes (dopant: N; its sublattice: Si sites; crystal: 4H-SiC; cover: H)", "what_changes": "the face", "here": "(0001)"}], "method": {"slab": "The slab has 10 atomic layers, and was built at the bulk's r²SCAN+rVV10 lattice constants. Its lowest two layers are held, as is the underside's ending of H. The top's reconstruction and cover were chosen, and weren't tested against others. The dopant was relaxed from the lattice's sites, and from those with four neighbours in the lattice also with one bond stretched. No other form, such as an interstitial, was searched for. For this record DFT relaxed all but the 36 held atoms of the slab's 144 (Si₅₉C₆₀H₂₄N), in a periodic cell of 10.65 by 10.65 Å at 120° (0.98 nm²) that is 25 Å high. Any DFT that went into making the slab beforehand, as for its lattice constants, was done in our DFT code, another plane-wave PAW code.", "dft": "Plane-wave PAW DFT in VASP 6.6.1, with a cutoff of 500 eV, a 2×2 mesh of k-points shifted from Γ by 0.5 and 0.5 of a step, Gaussian smearing of 0.02 eV and a dipole correction. Each gas is one molecule in a box, at the same cutoff. The PAW datasets are VASP's C_GW_new, H_GW, N_GW_new and Si, whose projectors are applied in real space on slabs. Structures were converged on r²SCAN+rVV10's own forces, to 0.03 eV/Å unless a doubt says otherwise, by our optimiser, in which a learned potential only chooses the next point. Each energy is then a single point from a fresh start, with its total moment held at a whole number. Where a closed shell on a slab had orbitals that polarise easily, or a narrow gap, a start with opposed moments was tried too, and a triplet if that won, if the gap was narrow or, in r²SCAN+rVV10, if one atom had filled and empty levels close together. A molecule with a small gap was tried at other total moments. Other methods began from r²SCAN+rVV10's moments, and on a slab kept an open shell's total. The lowest state is given, and that search can miss a lower one. The values in HSE06-D3(BJ), rev-vdW-DF2 and RPBE are such single points on r²SCAN+rVV10's structures, and not those methods' own minima or saddles. RPBE has no dispersion term, so can put a state that dispersion binds, as it does a large adsorbed molecule, far too high. Short launches in RPBE start each run, seed its spins, and print the charges of r²SCAN+rVV10's orbitals, which they then hold still. Their energies and forces, of which VASP can warn, aren't used.", "search": "Each slab was relaxed by DFT from the built lattice, with no search for rebuilt forms, so a lower form may exist."}, "known_errors": ["This sort of step missed our check against measurements. Against 6 measured segregation enthalpies on Si(001) and Ge(001), r²SCAN+rVV10 was off by 0.29 eV on average (53% of their mean size), and too low in 4. On the same structures the error was 0.30 eV (53%) in HSE06-D3(BJ), 0.26 eV (47%) in rev-vdW-DF2, 0.28 eV (51%) in RPBE. Of 9 differences over 0.3 eV between those cases, r²SCAN+rVV10 had the right sign in 8, and was off by 0.39 eV (72%) on average. The references are all one laboratory's, from growth that may not have reached equilibrium, and no compound was checked. These checks, and any counts of repeated searches, are from calculations in our DFT code, another code. On our DFT code's structures for 81 cases, VASP's barriers and energies differed from that code's by a mean 0.016 eV in r²SCAN+rVV10 (1.4% of their mean size), by 0.009 eV or less in HSE06-D3(BJ) and RPBE (under 1%), and by 0.031 eV in rev-vdW-DF2 (3%). In the 38 quickest of 64 cases that were repeated whole, r²SCAN+rVV10's values differed by a median 0.013 eV (1%). But three of those searches ended with another path or site, and had values up to fourfold, or 1.5 eV, apart.", "In our DFT code, a finer k-mesh moved barriers and reaction energies by under 0.01 eV on average (under 1%), and by 0.17 eV at most.", "Segregation energies can depend more on the k-mesh than that average, where the dopant gives a carrier. A dopant can also give its carrier to the surface's own states, and its energy then needn't have levelled off by the deep reference's layer. Those tests were in our DFT code.", "Energies are electronic ones, extrapolated to no smearing, with no zero-point, thermal or entropy terms and no spin–orbit coupling. They hold for this slab and coverage, and the slab's size wasn't varied for this case."], "doubts": ["Some of these results are doubtful; see the notes after them."], "values": [{"quantity": "segregation energy to the top atomic layer", "definition": "The neutral slab's energy with the N atom there, less that with it in the fifth atomic layer, so it's negative where the shallower site is favoured. There is one N atom to 98 Å² of the face, so neither state is the dilute bulk's. The polytype's hexagonal and cubic sites alternate with depth, so a value may include their difference. In a covered site the N atom starts bonded to that site's H.", "eV": {"r²SCAN+rVV10": -2.03, "HSE06-D3(BJ)": -2.21, "rev-vdW-DF2": -1.86, "RPBE": -1.97}, "agreement": "The slab's 3 methods with dispersion agree on the sign, and span 0.35 eV, or 17% of r²SCAN+rVV10's value. RPBE, without dispersion, has the same sign as r²SCAN+rVV10."}, {"quantity": "segregation energy to the third atomic layer", "definition": "As for the value before, at this site.", "eV": {"r²SCAN+rVV10": -0.28, "HSE06-D3(BJ)": -0.31, "rev-vdW-DF2": -0.29, "RPBE": -0.28}, "agreement": "The slab's 3 methods with dispersion agree on the sign, and span 0.03 eV, or 11% of r²SCAN+rVV10's value. RPBE, without dispersion, has the same sign as r²SCAN+rVV10."}, {"quantity": "segregation energy to the top atomic layer, with that site's H gone to the gas as ½ H₂", "definition": "The energy of the slab with a bare N atom in its top layer and of half a H₂ molecule, less that of the wholly covered slab with the N atom in the fifth atomic layer.", "eV": {"r²SCAN+rVV10": -1.85, "HSE06-D3(BJ)": -1.99, "rev-vdW-DF2": -1.98, "RPBE": -2.23}, "agreement": "The slab's 3 methods with dispersion agree on the sign, and span 0.14 eV, or 8% of r²SCAN+rVV10's value. RPBE, without dispersion, has the same sign as r²SCAN+rVV10."}], "notes": ["HSE06-D3(BJ)'s exact exchange is on VASP's coarser grid (PRECFOCK = Fast). "], "states": {"about": "All of these are r²SCAN+rVV10's, unless a key names another method. An atom's number is its place in the cell, and a bonded neighbour is any atom within about 1.3 times the sum of the covalent radii, which at a saddle can be a mere contact. An atom's moment is that within its Voronoi cell. A slab's gap and edges are those of the whole thin slab at its k-points, surface states and underside included, so they aren't the material's own. Those points omit Γ, so they can overstate even the slab's gap, and serve only to compare states. Where a molecule has no bound empty level, its LUMO is a state of its box. The dipole is the whole cell's, and is positive where its positive end is on top. Bader's charges are from VASP's smooth valence density, in basins that critic2 found, and in tests lay up to 0.23 e from those of our DFT code (about 6% of Si's, and 10% of H's). ", "each": [{"state": "N in the top atomic layer", "formula": "Si₅₉C₆₀H₂₄N", "forms_relaxed_by_dft": 1, "bonded_neighbours_Å": {"N5": "H143 1.02, C18 1.53, C15 1.53"}, "bader_charges_e": {"N5": -0.99}, "moments_muB": {"cell": 1.0, "C19": 0.55, "N5": 0.21}, "gap_eV": {"r²SCAN+rVV10": 1.31, "HSE06-D3(BJ)": 2.02}, "band_edges_from_the_vacuum_eV": {"r²SCAN+rVV10": {"highest_filled": -4.9, "lowest_empty": -3.58}, "HSE06-D3(BJ)": {"highest_filled": -5.31, "lowest_empty": -3.3}}, "dipole_e_Å": -0.97, "positions_Å": "N5 1.98 2.72 17.60; C15 1.06 1.58 17.13; C18 3.42 2.95 17.13; H143 1.90 2.85 18.61"}, {"state": "N in the third atomic layer", "formula": "Si₅₉C₆₀H₂₄N", "forms_relaxed_by_dft": 2, "bonded_neighbours_Å": {"N27": "C15 1.53, C41 1.57, C39 1.57"}, "bader_charges_e": {"N27": -0.75}, "moments_muB": {"cell": 1.0, "C37": 0.45, "N27": 0.27}, "gap_eV": {"r²SCAN+rVV10": 1.04, "HSE06-D3(BJ)": 1.72}, "band_edges_from_the_vacuum_eV": {"r²SCAN+rVV10": {"highest_filled": -4.98, "lowest_empty": -3.94}, "HSE06-D3(BJ)": {"highest_filled": -5.38, "lowest_empty": -3.66}}, "dipole_e_Å": -0.99, "positions_Å": "C15 0.95 1.64 16.81; N27 1.05 1.82 15.29; C39 2.50 1.63 14.70; C41 0.17 2.98 14.70"}, {"state": "N in the fifth atomic layer", "formula": "Si₅₉C₆₀H₂₄N", "forms_relaxed_by_dft": 2, "bonded_neighbours_Å": {"N51": "C39 1.58, C61 1.58, C63 1.59"}, "bader_charges_e": {"N51": -0.71}, "moments_muB": {"cell": 1.0, "C66": 0.5, "N51": 0.25}, "gap_eV": {"r²SCAN+rVV10": 1.12, "HSE06-D3(BJ)": 1.82}, "band_edges_from_the_vacuum_eV": {"r²SCAN+rVV10": {"highest_filled": -5.14, "lowest_empty": -4.02}, "HSE06-D3(BJ)": {"highest_filled": -5.55, "lowest_empty": -3.73}}, "dipole_e_Å": -1.02, "positions_Å": "C39 2.59 1.41 14.39; N51 2.48 1.23 12.82; C61 3.38 0.08 12.20; C63 1.04 1.43 12.20"}, {"state": "N in the top atomic layer, without that site's H", "formula": "Si₅₉C₆₀H₂₃N", "forms_relaxed_by_dft": 1, "bonded_neighbours_Å": {"N5": "C15 1.59, C18 1.59, C19 1.59"}, "bader_charges_e": {"N5": -0.74}, "gap_eV": {"r²SCAN+rVV10": 2.25, "HSE06-D3(BJ)": 2.94}, "band_edges_from_the_vacuum_eV": {"r²SCAN+rVV10": {"highest_filled": -5.41, "lowest_empty": -3.16}, "HSE06-D3(BJ)": {"highest_filled": -5.87, "lowest_empty": -2.92}}, "dipole_e_Å": -1.07, "positions_Å": "N5 1.78 3.07 17.49; C15 1.00 1.73 17.12; C18 3.32 3.07 17.12; C19 1.00 4.42 17.12"}, {"state": "H₂ in the gas", "formula": "H₂", "bonded_neighbours_Å": {"H1": "H2 0.74"}, "bader_charges_e": {"H1": 0.0}, "homo_lumo_gap_eV": {"r²SCAN+rVV10": 10.86, "HSE06-D3(BJ)": 11.46}}]}, "notes_on_the_results": {"doubts": ["The slab is bonded otherwise in the state “N in the top atomic layer” than in “N in the fifth atomic layer” (Si51–C66 formed, and N5–C19 parted), so the energy between them includes that rebuilding.", "The slab is bonded otherwise in the state “N in the third atomic layer” than in “N in the fifth atomic layer” (Si51–C66 formed, and N27–C37 parted), so the energy between them includes that rebuilding.", "In the state “N in the top atomic layer”, N5–C19 has opened to 2.42 Å, so the dopant doesn't have all of that site's bonds.", "In the state “N in the third atomic layer”, N27–C37 has opened to 2.39 Å, so the dopant doesn't have all of that site's bonds.", "In the state “N in the fifth atomic layer”, N51–C66 has opened to 2.43 Å, so the dopant doesn't have all of that site's bonds."]}, "run_times": ["r²SCAN+rVV10 relaxation in VASP, with the learned potential PET-MAD choosing the steps, 6 runs (143 to 144 atoms): 823 to 4,267 s each on 32 vCPUs (AMD EPYC).", "r²SCAN+rVV10 single point in VASP, after a rough start in RPBE, 6 runs (143 to 144 atoms): 365 to 1,214 s each on 32 vCPUs (AMD EPYC, Intel Xeon).", "r²SCAN+rVV10 relaxation of a molecule in VASP, with the learned potential PET-MAD choosing the steps (2 atoms): 67 s on 8 vCPUs (AMD EPYC).", "r²SCAN+rVV10 single point of a molecule in VASP, after a rough start in RPBE (2 atoms): 107 s on 8 vCPUs (Intel Xeon).", "rev-vdW-DF2 single point in VASP, after a rough start in RPBE, 3 runs (144 atoms): 378 to 650 s each on 32 vCPUs (AMD EPYC).", "RPBE single point in VASP, after a rough start in RPBE, 3 runs (144 atoms): 306 to 525 s each on 32 vCPUs (AMD EPYC).", "HSE06-D3(BJ) single point in VASP, after a rough start in RPBE, 4 runs (143 to 144 atoms): 1,765 to 3,761 s each on 32 vCPUs (AMD EPYC, Intel Xeon).", "rev-vdW-DF2 single point in VASP, after a rough start in RPBE (143 atoms): 633 s on 16 vCPUs (AMD EPYC).", "RPBE single point in VASP, after a rough start in RPBE (143 atoms): 390 s on 16 vCPUs (AMD EPYC).", "rev-vdW-DF2 single point of a molecule in VASP, after a rough start in RPBE (2 atoms): 34 s on 8 vCPUs (AMD EPYC).", "RPBE single point of a molecule in VASP, after a rough start in RPBE (2 atoms): 19 s on 8 vCPUs (AMD EPYC).", "HSE06-D3(BJ) single point of a molecule in VASP, after a rough start in RPBE (2 atoms): 26 s on 8 vCPUs (AMD EPYC)."]}